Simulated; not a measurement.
{"formula": "As2O5", "space_group": "P2_12_12_1", "property": "relaxed structure and ground state", "method": {"name": "r²SCAN+D3", "program": "dft", "in_general": "The crystal is relaxed with density functional theory in a plane-wave PAW code, using r²SCAN+D3, with spin. That is r²SCAN, a meta-GGA functional, with the D3(BJ) correction for dispersion forces. DFT starts from a learned potential's guess (PET-MAD or PET-OMat) where that lies near the starting structure, and from the starting structure too where the guess goes far. A few collinear magnetic orders are tried wherever a moment survives, and the relaxation keeps the starting symmetry unless such an order lowers it. All this is at 0 K, for perfectly ordered crystals, without zero-point energy, spin–orbit coupling or a Hubbard U. D3 adds an attraction between pairs of atoms, whose strength goes by their elements and their numbers of neighbours. It is used with Becke–Johnson damping and without its three-body term. D4 has one, but its pair terms differ too, since they depend on charges and have other fitted numbers. In the binding between layers, chains or molecules, that difference outweighed the triples in about half of 38 crystals that we compared. For some elements the pairs' strength can change abruptly with the number of neighbours, which put steps of up to 75 meV per atom in the energies of their measured crystals as we scaled the cells. Such steps turned up with Cr, Mn, Fe, Co, Ni, Ge, Mo, Tc, Ru, Pd, In, Sn, W, Re, Tl and Pb, though seldom with some of them."}, "structure": {"cell": {"a": 4.637, "b": 8.417, "c": 8.679}, "sites": [["As", "4a", 0.113, 0.032, 0.2837], ["As", "4a", 0.121, 0.6527, 0.9017], ["O", "4a", 0.0494, 0.0038, 0.4747], ["O", "4a", 0.0903, 0.3185, 0.537], ["O", "4a", 0.1471, 0.1126, 0.7516], ["O", "4a", 0.1831, 0.5221, 0.3277], ["O", "4a", 0.2139, 0.223, 0.251]], "relaxed_in": "r²SCAN+D3", "starting_structure": "a measured one from the Crystallography Open Database", "before_relaxation": {"space_group": "P2_12_12_1", "cell": {"a": 4.626, "b": 8.45, "c": 8.646}, "sites": [["As", "4a", 0.116, 0.0326, 0.2836], ["As", "4a", 0.1216, 0.6525, 0.9015], ["O", "4a", 0.05, 0.0061, 0.4743], ["O", "4a", 0.0951, 0.3166, 0.5403], ["O", "4a", 0.1329, 0.1061, 0.7547], ["O", "4a", 0.1683, 0.5155, 0.3324], ["O", "4a", 0.2112, 0.2257, 0.251]]}}, "values": {"volume_Å3_per_atom": 12.1, "density_g_per_cm3": 4.51, "formation_energy_eV_per_atom": -1.237, "band_gap_eV": 2.65, "least_direct_gap_eV": 2.65, "magnetic_order": "none"}, "measured": ["Measured at an unlisted temperature: a = 4.626 Å, b = 8.450 Å and c = 8.646 Å (Jansen, Angewandte Chemie, 1977; COD 9012846). The relaxed volume is 0.2% larger. In the measured cell, the relaxed fractional coordinates put every atom within 0.10 Å of its measured place."], "notes_on_the_results": {"notes": ["Relaxed As₂O₅: space group P2_12_12_1, 28 atoms in the primitive cell, 12.10 Å³ per atom, 4.51 g/cm³", "Neighbours: As1 has 4 O (1 at 1.67, 1 at 1.68 and 2 at 1.70 Å) [AsO₄ tetrahedron, angles 100 to 119°]. As2 has 6 O at 1.79 to 1.85 Å [AsO₆ octahedron, angles 83 to 97°]. O1, O2, O3, O4 and O5 have 2 As at 1.67 to 1.85 Å (122 to 135° apart).", "Formation energy: −1.237 eV per atom, from grey As (space group R-3m) and O₂ molecules.", "Magnetism: no moments survive from a start with parallel spins.", "Band gap (r²SCAN+D3): 2.65 eV, direct, at Γ."]}, "run_times": {"this_calculation": ["r²SCAN+D3 single point, 2 runs (28 atoms): 9 s (45 k-points, spin-polarised) and 10 s (108 k-points) on 16 vCPUs (AMD EPYC).", "r²SCAN+D3 relaxation (28 atoms, 45 k-points, 6 steps): 30 s on 16 vCPUs (Intel Xeon).", "r²SCAN+D3 single point with band energies (28 atoms, 45 k-points, bands at 52 k-points): 11 s on 16 vCPUs (AMD EPYC).", "r²SCAN+D3 single point with band energies (28 atoms, 45 k-points, bands at 12 k-points): 38 s on 4 vCPUs (AMD EPYC).", "s-dftd3, D3 dispersion energies at several volumes (28 atoms): 1 s on 4 vCPUs (AMD EPYC).", "Together these used 19 vCPU-minutes."]}}